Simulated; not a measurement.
{"series": "Core levels after a step on β-Si₃N₄(0001) with 6.0 NH₂ and 6.0 NH per nm²: first MMe₃ binds at N–H and loses Me as CH₄; and in this step NH₃ replaces the grafted group's Me with NH₂, releasing CH₄", "what_changes": "the central atom M", "about": "These values are gathered from the members' own records, and the series may have further members that aren't given here. A pair of members is compared in the methods that have both. The methods disagree on it if two put it in opposite orders, each by more than any stated margin, and it's otherwise too close to tell if one is within that margin. Signs are counted likewise. A percentage is null where the mean size is within the margin. Agreement between methods doesn't show that they're right.", "quantities": [{"quantity": "N 1s binding energy from the clean face's vacuum level, in eV", "methods_and_checks": ["Plane-wave PAW DFT in VASP 6.6.1, as the difference of total energies with and without a core hole, corrected on a surface for the hole's periodic images. Each functional takes the same structure, which r²SCAN+rVV10 in our DFT code relaxed, mostly from a learned potential's proposal. Each element's binding energies are tied to one measured line, so the functionals' agreement on their size shows little, and it's their changes between members that test them. The runs have a frozen core, and on our test molecules r²SCAN's 2p shifts of Al, Si, P and S were on average 6 to 7% larger than all-electron PySCF's, by up to 0.6 eV, and some metals' were off by as large a share or more. A small shift whose initial- and final-state parts nearly cancel can be off by a larger one. A member with unlike atoms of an element gives the sort that its note names. Unless the quantity names an element, that atom can be of another element from one member to the next, as the one that binds comes first. Outside metals each face has its own zero, its vacuum level, so a change of binding energy between faces includes that of their potentials, and spectra wouldn't show it as it stands. Members can differ in their site and coverage, and their own records have the known errors."], "members": [{"member": "Al", "note": "1s of N in CH5AlN, bonded to 2 H and Al; its sort is unchecked against measurements", "r²SCAN": 401.73, "HSE06": 401.72, "PBEsol": 401.81}, {"member": "Ga", "note": "1s of N in CH5GaN, bonded to 2 H and Ga; its sort is unchecked against measurements", "r²SCAN": 401.23, "HSE06": 401.23, "PBEsol": 401.33}, {"member": "In", "note": "1s of N in CH5InN, bonded to 2 H and In; its sort is unchecked against measurements", "r²SCAN": 401.63, "HSE06": 401.65, "PBEsol": 401.73}], "agreement": {"margin": 0.1, "all methods": {"on_each_member's_sign": {"agree": 3, "disagree": 0}, "on_each_pair's_order": {"agree": 2, "disagree": 0, "too_close_to_tell": 1}}, "HSE06 against r²SCAN": {"on_each_member's_sign": {"agree": 3, "disagree": 0}, "on_each_pair's_order": {"agree": 2, "disagree": 0, "too_close_to_tell": 1}, "mean_difference": 0.00333, "mean_absolute_difference_as_percent_of_the_mean_size": 0.0, "mean_absolute_difference_in_changes_between_members_as_percent_of_their_mean_size": 6.0}, "PBEsol against r²SCAN": {"on_each_member's_sign": {"agree": 3, "disagree": 0}, "on_each_pair's_order": {"agree": 2, "disagree": 0, "too_close_to_tell": 1}, "mean_difference": 0.0933, "mean_absolute_difference_as_percent_of_the_mean_size": 0.0, "mean_absolute_difference_in_changes_between_members_as_percent_of_their_mean_size": 4.0}}}, {"quantity": "C 1s binding energy from the clean face's vacuum level, in eV", "methods_and_checks": ["Plane-wave PAW DFT in VASP 6.6.1, as the difference of total energies with and without a core hole, corrected on a surface for the hole's periodic images. Each functional takes the same structure, which r²SCAN+rVV10 in our DFT code relaxed, mostly from a learned potential's proposal. Each element's binding energies are tied to one measured line, so the functionals' agreement on their size shows little, and it's their changes between members that test them. The runs have a frozen core, and on our test molecules r²SCAN's 2p shifts of Al, Si, P and S were on average 6 to 7% larger than all-electron PySCF's, by up to 0.6 eV, and some metals' were off by as large a share or more. A small shift whose initial- and final-state parts nearly cancel can be off by a larger one. A member with unlike atoms of an element gives the sort that its note names. Unless the quantity names an element, that atom can be of another element from one member to the next, as the one that binds comes first. Outside metals each face has its own zero, its vacuum level, so a change of binding energy between faces includes that of their potentials, and spectra wouldn't show it as it stands. Members can differ in their site and coverage, and their own records have the known errors."], "members": [{"member": "Al", "note": "1s of C in CH5AlN, bonded to 3 H and Al; its sort is unchecked against measurements", "r²SCAN": 287.39, "HSE06": 287.41, "PBEsol": 287.48}, {"member": "Ga", "note": "1s of C in CH5GaN, bonded to 3 H and Ga; its sort is unchecked against measurements", "r²SCAN": 287.88, "HSE06": 287.88, "PBEsol": 287.96}, {"member": "In", "note": "1s of C in CH5InN, bonded to 3 H and In; its sort is unchecked against measurements", "r²SCAN": 287.74, "HSE06": 287.78, "PBEsol": 287.84}], "agreement": {"margin": 0.1, "all methods": {"on_each_member's_sign": {"agree": 3, "disagree": 0}, "on_each_pair's_order": {"agree": 2, "disagree": 0, "too_close_to_tell": 1}}, "HSE06 against r²SCAN": {"on_each_member's_sign": {"agree": 3, "disagree": 0}, "on_each_pair's_order": {"agree": 2, "disagree": 0, "too_close_to_tell": 1}, "mean_difference": 0.02, "mean_absolute_difference_as_percent_of_the_mean_size": 0.0, "mean_absolute_difference_in_changes_between_members_as_percent_of_their_mean_size": 8.2}, "PBEsol against r²SCAN": {"on_each_member's_sign": {"agree": 3, "disagree": 0}, "on_each_pair's_order": {"agree": 3, "disagree": 0}, "mean_difference": 0.09, "mean_absolute_difference_as_percent_of_the_mean_size": 0.0, "mean_absolute_difference_in_changes_between_members_as_percent_of_their_mean_size": 4.1}}}, {"quantity": "shift from the substrate's own line, of a surface atom that the species has changed, in eV", "methods_and_checks": ["Plane-wave PAW DFT in VASP 6.6.1, as the difference of total energies with and without a core hole, corrected on a surface for the hole's periodic images. Each functional takes the same structure, which r²SCAN+rVV10 in our DFT code relaxed, mostly from a learned potential's proposal. Each element's binding energies are tied to one measured line, so the functionals' agreement on their size shows little, and it's their changes between members that test them. The runs have a frozen core, and on our test molecules r²SCAN's 2p shifts of Al, Si, P and S were on average 6 to 7% larger than all-electron PySCF's, by up to 0.6 eV, and some metals' were off by as large a share or more. A small shift whose initial- and final-state parts nearly cancel can be off by a larger one. A member with unlike atoms of an element gives the sort that its note names. Unless the quantity names an element, that atom can be of another element from one member to the next, as the one that binds comes first. Outside metals each face has its own zero, its vacuum level, so a change of binding energy between faces includes that of their potentials, and spectra wouldn't show it as it stands. Members can differ in their site and coverage, and their own records have the known errors."], "members": [{"member": "Al", "note": "1s of surface N bonded to 2 Si, and to Al of the species; its sort is unchecked against measurements", "r²SCAN": -0.49, "HSE06": -0.48, "PBEsol": -0.45}, {"member": "Ga", "note": "1s of surface N bonded to 2 Si, and to Ga of the species; its sort is unchecked against measurements", "r²SCAN": -0.28, "HSE06": -0.26, "PBEsol": -0.22}, {"member": "In", "note": "1s of surface N bonded to 2 Si, and to In of the species; its sort is unchecked against measurements", "r²SCAN": -0.61, "HSE06": -0.58, "PBEsol": -0.55}], "agreement": {"margin": 0.1, "all methods": {"on_each_member's_sign": {"agree": 3, "disagree": 0}, "on_each_pair's_order": {"agree": 2, "disagree": 0, "too_close_to_tell": 1}}, "HSE06 against r²SCAN": {"on_each_member's_sign": {"agree": 3, "disagree": 0}, "on_each_pair's_order": {"agree": 2, "disagree": 0, "too_close_to_tell": 1}, "mean_difference": 0.02, "mean_absolute_difference_as_percent_of_the_mean_size": 4.3, "mean_absolute_difference_in_changes_between_members_as_percent_of_their_mean_size": 6.1}, "PBEsol against r²SCAN": {"on_each_member's_sign": {"agree": 3, "disagree": 0}, "on_each_pair's_order": {"agree": 2, "disagree": 0, "too_close_to_tell": 1}, "mean_difference": 0.0533, "mean_absolute_difference_as_percent_of_the_mean_size": 11.6, "mean_absolute_difference_in_changes_between_members_as_percent_of_their_mean_size": 6.1}}}]}